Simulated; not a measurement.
{"formula": "RbKNbBr6", "space_group": "P-31c", "property": "electric field gradients and quadrupole couplings", "method": {"name": "r²SCAN+rVV10", "program": "dft", "known_error": "In our tests on 74 crystals, none a known magnet or with a U, 83 quadrupole couplings lay typically 10% from the measured ones, but small ones can be far off, and in four salts with nearly degenerate d orbitals Fe's Mössbauer splittings were mostly 1.6 to 3 times too large."}, "notes": ["The gradients are for atoms at rest. Vzz is the tensor's principal value of largest size. A coupling is the size of eQVzz/h, for the isotope's tabulated quadrupole moment Q (Stone, IAEA, INDC(NDS)-0833, 2021).", "The remaining notes are on the crystal's structure and ground state.", "Without a U, the gap in r²SCAN+rVV10 of a compound with moments on an open d shell can be several times too narrow.", "r²SCAN+rVV10 can choose the wrong magnetic order, or give one to a crystal that really has none."], "caution": "The crystal's structure or ground state is in some doubt; see the notes after the results.", "values": {"sites": {"Rb": {"Vzz_1e21_V_per_m2": 1.63, "asymmetry": 0.41, "isotope": "87Rb", "quadrupole_coupling_size_MHz": 5.27, "highest_NQR_line_MHz": 2.71}, "K": {"Vzz_1e21_V_per_m2": 0.92, "asymmetry": 0.04, "isotope": "39K", "quadrupole_coupling_size_MHz": 1.34, "highest_NQR_line_MHz": 0.669}, "Nb": {"Vzz_1e21_V_per_m2": 14.1, "asymmetry": 0.02, "isotope": "93Nb", "quadrupole_coupling_size_MHz": 109, "highest_NQR_line_MHz": 18.1}, "Br": {"Vzz_1e21_V_per_m2": 19.9, "asymmetry": 0.43, "Vzz_axis": "towards a neighbouring Nb", "isotope": "79Br", "quadrupole_coupling_size_MHz": 148, "highest_NQR_line_MHz": 76.3}}}, "structure": {"cell": {"a": 7.875, "c": 12.477}, "sites": [["Rb", "2b", 0, 0, 0], ["K", "2c", "1/3", "2/3", 0.25], ["Nb", "2d", "2/3", "1/3", 0.25], ["Br", "12i", 0.0637, 0.4033, 0.6293]], "relaxed_in": "r²SCAN+rVV10", "starting_structure": "a calculated one from the Alexandria database"}, "ground_state": {"method": "r²SCAN+rVV10", "program": "dft", "energy_above_hull_meV_per_atom": 79, "magnetic_order": "ferromagnetic", "kind_of_order_is_decided_in_this_method": false}, "notes_on_the_results": {"notes": ["By Löwdin's projections, Br's p orbital along the axis of Vzz holds 1.71 electrons, and the two across it 1.89 each on average. These counts move charge from anions to cations, so they compare only between sites with like neighbours, and to about 0.03 electron. In our tests an imbalance of under 0.2 electron followed the gradient poorly.", "The gradients are those of the magnetic state, whose order, uneven filling of the orbitals or slight distortion can give a site a gradient or an asymmetry that the structure's symmetry forbids. Where it makes a site's atoms differ, the largest is given. Vzz runs from +18.7 to +19.9 at Br. An NQR line leaves out the hyperfine field of that order, which would split it.", "The remaining notes are on the crystal's structure and ground state.", "The magnetic order is undecided, since the lowest states are too close to rank with confidence. The spins lie 7.7 Å or more apart and hardly couple, so they would be paramagnetic at all but the lowest temperatures.", "A distortion to a lower symmetry strains the crystal by up to 0.2% and shifts atoms by up to 0.04 Å, which is averaged out in the structure that is given."]}, "run_times": {"this_property": ["r²SCAN+rVV10 single point with electric field gradients (18 atoms, 60 k-points, spin-polarised): 65 s on 16 vCPUs (Intel Xeon).", "r²SCAN+rVV10 single point (18 atoms, 60 k-points, spin-polarised): 75 s on 16 vCPUs (Intel Xeon).", "Together these used 37 vCPU-minutes."]}}